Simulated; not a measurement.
{"formula": "K2TiO2S", "space_group": "C2/c", "property": "orbital make-up of the electronic states", "method": {"name": "r²SCAN, with Löwdin's projections of the states", "program": "our DFT code", "known_error": "In our tests on 61 crystals, our DFT code and VASP agreed within 0.05 eV on a centre and 1 point on a share nine times in ten, but another choice of orbitals often changes a share by 10 to 60% of itself, and typically moves a centre by 0.1 eV, or by 0.3 for an early metal's d and 0.7 for a metal's p."}, "notes": ["Our DFT code projects the states on free atoms' orbitals, made orthogonal by Löwdin's method, and our own script averages over energy, so counts and shares are approximate.", "A shell's centre is the mean energy of the middle 80% of its filled states, over all its element's atoms, and its marks are the means around their 10% and 90% points. Its count includes its share of the bonds, so a formally empty shell has one too.", "What a shell has below the lowest energy that is counted, as in the 2s bands of N, O and F, is left out, so its count can be short.", "Energies are from the valence-band top, and states are counted down to −12 eV, or −17 for K 3p. A shell may have gaps between its marks, so its centre is a mean and needn't be a level. Weight in a distant band can pull a mark far out, and the centre too.", "The shares of the highest filled and the lowest empty state are means over any states that are degenerate with them. Those within 0.3 eV can differ, since a flatter band nearby can outweigh that state.", "The rest of the states lies in shells that aren't named, such as most elements' outer s, or in no orbital, as between the atoms. Most metals' empty p shells aren't projected on, so their neighbours' counts and shares take in part of that weight.", "The remaining notes are on the crystal's structure and ground state.", "The gap in r²SCAN is typically 20 to 30% too narrow, by our tests."], "structure": {"cell": {"a": 10.14, "b": 8.323, "c": 5.45, "beta": 90.12}, "sites": [["K", "8f", 0.1753, 0.1619, 0.2561], ["Ti", "4e", 0, 0.5615, 0.25], ["O", "8f", 0.1223, 0.4794, 0.4781], ["S", "4e", 0, 0.8362, 0.25]], "relaxed_in": "r²SCAN", "starting_structure": "a calculated one, made by putting other elements into a structure from the Materials Project or the Crystallography Open Database and relaxing it with the learned potential PET-OMat"}, "values": {"filled_shells": {"K 3p": {"electrons_per_atom": 6.0, "centre_eV": -12.81, "lower_mark_eV": -13.1, "upper_mark_eV": -12.6}, "Ti 3d": {"electrons_per_atom": 2.2, "centre_eV": -2.9, "lower_mark_eV": -3.9, "upper_mark_eV": -1.3}, "O 2p": {"electrons_per_atom": 5.0, "centre_eV": -2.55, "lower_mark_eV": -3.8, "upper_mark_eV": -1.0}, "S 3p": {"electrons_per_atom": 5.0, "centre_eV": -0.99, "lower_mark_eV": -2.1, "upper_mark_eV": -0.3}}, "shares_within_0.3_eV_of_the_valence_band_top_percent": {"S 3p": 79, "O 2p": 15, "Ti 3d": 2, "the rest": 3}, "shares_within_0.3_eV_of_the_conduction_band_bottom_percent": {"Ti 3d": 78, "O 2p": 9, "S 3p": 6, "the rest": 8}, "shares_of_the_highest_filled_state_percent": {"S 3p": 79, "O 2p": 17, "Ti 3d": 1, "the rest": 2}, "shares_of_the_lowest_empty_state_percent": {"Ti 3d": 79, "O 2p": 6, "S 3p": 4, "the rest": 11}}, "ground_state": {"method": "r²SCAN", "program": "our DFT code", "energy_above_hull_meV_per_atom": 0, "magnetic_order": "none"}, "notes_on_the_results": {"notes": ["The highest energy at which K 3p holds most of the states is −12.59 eV, and the next band begins 1.65 eV above that."]}, "run_times": {"this_property": ["Our DFT code, r²SCAN single point with density of states (12 atoms, 80 k-points, 810-point k-mesh for the density of states): 37 s on 16 vCPUs (Intel Xeon)."]}}